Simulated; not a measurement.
{"formula": "Nb4CrSi3", "space_group": "I4/mcm", "property": "surface energy and work function", "of": {"face": "(1 1 0)", "terminations": ["Cr2Si2, with 2 Nb at 1.41 Å beneath it as cut", "2 Nb, with Si at 0.79 Å beneath it as cut"]}, "method": {"name": "r²SCAN on a slab", "program": "dft", "known_error": "In our r²SCAN tests on four faces of Fe and Ni, work functions were 0.25 to 1.0 eV too low, and Fe's mean surface energy matched measurement; other magnets' are untested."}, "notes": ["The slab was started in the crystal's magnetic order, and no other was tried at the face.", "The surface stress is rough: in our test on one face of a metal, it went from 0.8 to 1.9 N/m with the mesh and the thickness.", "The moments are sizes, for each element's outermost atoms, however deep those lie. Each is within a sphere whose radius is about 0.4 of its atom's shortest bond, so a change in that bond at the face changes the value by that alone.", "The slab's two sides differ, so its energy and stress are their means, and any pair of numbers is in the order of the terminations.", "The slab is bare and stoichiometric. A learned potential (PET-OMat) chose its cut and starting positions, from which r²SCAN relaxed it, with its middle held. A reconstruction may have been missed, and no other thickness was tried.", "The remaining notes are on the crystal's structure and ground state.", "r²SCAN puts the magnetic metals Cr, Fe and Co too low in energy beside many of their compounds, so one that has been made can seem unstable, most of all where that element is among its competing phases.", "r²SCAN can give a metal moments that are too large, or that the real one lacks, and can choose the wrong order."], "values": {"mean_surface_energy_J_per_m2": 2.44, "work_function_eV": [4.77, 3.93], "mean_tensile_surface_stress_averaged_over_directions_N_per_m": 1.8, "outer_atoms_move_out_from_slab_middle_A": [{"Cr": -0.17, "Si": -0.09}, {"Nb": -0.09}], "moment_within_spheres_of_topmost_atoms_μB": [{"Cr": 2.9}, {"Cr": 2.52}], "their_moment_within_spheres_in_the_crystal_μB": [{"Cr": 2.49}, {"Cr": 2.49}]}, "structure": {"cell": {"a": 9.96, "c": 4.938}, "sites": [["Nb", "16k", 0.0808, 0.2186, 0], ["Cr", "4b", 0, 0.5, 0.25], ["Si", "4a", 0, 0, 0.25], ["Si", "8h", 0.1566, 0.6566, 0]], "relaxed_in": "r²SCAN", "starting_structure": "a calculated one from the Materials Project", "slab": {"atoms": 64, "thickness_A": 14.1, "surface_cell": {"a": 4.94, "b": 14.09, "gamma": 90.0}}}, "ground_state": {"method": "r²SCAN", "program": "dft", "energy_above_hull_meV_per_atom": 2, "magnetic_order": "antiferromagnetic"}, "notes_on_the_results": {"notes": ["The cut breaks 23.0 Nb–Cr (3.17 Å), 23.0 Nb–Si (2.67 to 2.87 Å), 5.8 Cr–Si (2.53 Å) and 5.8 Nb–Nb (2.83 Å) bonds per nm², for the two new faces together."]}, "run_times": {"this_property": ["The learned potential PET-OMat, first guess at the structure, which DFT may not use (32 atoms): 12 s on 4 vCPUs (AMD EPYC).", "The learned potential PET-OMat, screening and relaxations of candidate slabs, 5 runs: from 44 s (at most 96 atoms, 1 face) to 2.0 min (at most 96 atoms, 6 faces) on 16 vCPUs, summing to 6.1 min.", "r²SCAN relaxation in a fixed cell, 3 runs (spin-polarised, cell with vacuum): from 2.9 min (64 atoms, 32 k-points, 5 steps) to 20 min (96 atoms, 16 k-points, 7 steps) on 16 vCPUs (Intel Xeon), summing to 27 min.", "r²SCAN single point, 6 runs (spin-polarised): from 94 s (32 atoms, 450 k-points) to 8.2 min (96 atoms, 30 k-points, cell with vacuum) on 16 vCPUs, summing to 22 min.", "Together these used 15 vCPU-hours.", "These runs were for 3 cuts of its faces together."]}}